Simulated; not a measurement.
{"formula": "Pb5I2F8", "space_group": "R3m", "property": "infrared spectrum", "method": {"name": "r²SCAN+rVV10, from the harmonic vibrations at Γ and the Born charges, with the response to a field in r²SCAN", "program": "dft", "known_error": "In our tests of r²SCAN on 200 measured infrared and Raman lines of 41 crystals, half of the frequencies were within 1.6% and nine in ten within 7%, soft ones worst, but no intensity was compared with a measurement."}, "notes": ["By symmetry, the optical modes are 14A1 + 14E, seen in both Raman and infrared spectra.", "Only a few kinds of bond are examined in naming a mode's motion, so it may also stretch others.", "The lines are at their harmonic, transverse frequencies, and a negative one is imaginary. Stability away from Γ wasn't calculated. Intensities are areas, averaged over directions and for a mole of the formula as it's written. A relative one has the largest as 100. Brackets give the direction of the field that is absorbed. Only the main shares of the kinetic energy are given.", "r²SCAN can greatly overstate the polar distortion of a salt of Pb or Bi, and the frequencies and the static permittivity may then be well off.", "The values leave out spin–orbit coupling.", "The remaining notes are on the crystal's structure and ground state.", "Without spin–orbit coupling, the gap in r²SCAN+rVV10 of a halide of Tl or Pb is typically about 10% too narrow.", "With spin–orbit coupling a gap in r²SCAN+rVV10 is usually too narrow, so it needn't be nearer the real one than the gap without."], "caution": "Some of these results are doubtful; see the notes after them.", "structure": {"cell": {"a": 4.266, "c": 56.711}, "sites": [["Pb", "3a", 0, 0, 0], ["Pb", "3a", 0, 0, 0.0868], ["Pb", "3a", 0, 0, 0.2721], ["Pb", "3a", 0, 0, 0.4694], ["Pb", "3a", 0, 0, 0.5562], ["I", "3a", 0, 0, 0.7072], ["I", "3a", 0, 0, 0.8431], ["F", "3a", 0, 0, 0.1287], ["F", "3a", 0, 0, 0.2283], ["F", "3a", 0, 0, 0.3233], ["F", "3a", 0, 0, 0.4242], ["F", "3a", 0, 0, 0.5985], ["F", "3a", 0, 0, 0.7753], ["F", "3a", 0, 0, 0.9096], ["F", "3a", 0, 0, 0.9601]], "relaxed_in": "r²SCAN+rVV10", "starting_structure": "a calculated one from the Materials Project"}, "values": {"infrared_active_lines": 28, "strongest_line_cm-1": null, "as_calculated_for_the_unstable_structure": {"strongest_line_cm-1": null, "its_intensity_km_per_mol": null, "total_intensity_km_per_mol": 5393, "highest_polar_longitudinal_frequency_cm-1": 402, "lines": [{"frequency_cm-1": -32, "symmetry": "E (⊥ c)", "relative_intensity": 100, "raman_active": true, "kinetic_energy": "F 57%, Pb 39%", "motion": "stretches Pb–F"}, {"frequency_cm-1": 13, "symmetry": "E (⊥ c)", "relative_intensity": 37, "raman_active": true, "kinetic_energy": "Pb 85%"}, {"frequency_cm-1": 30, "symmetry": "E (⊥ c)", "relative_intensity": 6, "raman_active": true, "kinetic_energy": "Pb 58%, I 33%"}, {"frequency_cm-1": 37, "symmetry": "E (⊥ c)", "relative_intensity": 8, "raman_active": true, "kinetic_energy": "F 59%, I 22%, Pb 19%"}, {"frequency_cm-1": 43, "symmetry": "A1 (∥ c)", "relative_intensity": 2, "raman_active": true, "kinetic_energy": "Pb 80%"}, {"frequency_cm-1": 45, "symmetry": "E (⊥ c)", "relative_intensity": 0, "raman_active": true, "kinetic_energy": "Pb 97%"}, {"frequency_cm-1": 48, "symmetry": "E (⊥ c)", "relative_intensity": 23, "raman_active": true, "kinetic_energy": "Pb 84%"}, {"frequency_cm-1": 52, "symmetry": "A1 (∥ c)", "relative_intensity": 11, "raman_active": true, "kinetic_energy": "Pb 53%, I 38%"}, {"frequency_cm-1": 64, "symmetry": "E (⊥ c)", "relative_intensity": 11, "raman_active": true, "kinetic_energy": "I 63%, Pb 31%"}, {"frequency_cm-1": 72, "symmetry": "E (⊥ c)", "relative_intensity": 13, "raman_active": true, "kinetic_energy": "I 52%, F 43%"}, {"frequency_cm-1": 76, "symmetry": "A1 (∥ c)", "relative_intensity": 16, "raman_active": true, "kinetic_energy": "I 58%, Pb 38%"}, {"frequency_cm-1": 102, "symmetry": "A1 (∥ c)", "relative_intensity": 2, "raman_active": true, "kinetic_energy": "Pb 62%, I 32%"}, {"frequency_cm-1": 120, "symmetry": "A1 (∥ c)", "relative_intensity": 0, "raman_active": true, "kinetic_energy": "Pb 87%"}, {"frequency_cm-1": 122, "symmetry": "E (⊥ c)", "relative_intensity": 7, "raman_active": true, "kinetic_energy": "F 96%"}, {"frequency_cm-1": 126, "symmetry": "A1 (∥ c)", "relative_intensity": 1, "raman_active": true, "kinetic_energy": "Pb 68%, I 29%"}, {"frequency_cm-1": 154, "symmetry": "A1 (∥ c)", "relative_intensity": 0, "raman_active": true, "kinetic_energy": "F 94%", "motion": "stretches Pb–F"}, {"frequency_cm-1": 159, "symmetry": "A1 (∥ c)", "relative_intensity": 0, "raman_active": true, "kinetic_energy": "F 99%"}, {"frequency_cm-1": 172, "symmetry": "E (⊥ c)", "relative_intensity": 25, "raman_active": true, "kinetic_energy": "F 97%", "motion": "stretches Pb–F"}, {"frequency_cm-1": 177, "symmetry": "A1 (∥ c)", "relative_intensity": 37, "raman_active": true, "kinetic_energy": "F 88%"}, {"frequency_cm-1": 201, "symmetry": "A1 (∥ c)", "relative_intensity": 0, "raman_active": true, "kinetic_energy": "F 97%"}, {"frequency_cm-1": 212, "symmetry": "A1 (∥ c)", "relative_intensity": 0, "raman_active": true, "kinetic_energy": "F 99%", "motion": "stretches Pb–F"}, {"frequency_cm-1": 248, "symmetry": "E (⊥ c)", "relative_intensity": 2, "raman_active": true, "kinetic_energy": "F 99%", "motion": "stretches Pb–F"}, {"frequency_cm-1": 252, "symmetry": "A1 (∥ c)", "relative_intensity": 65, "raman_active": true, "kinetic_energy": "F 93%", "motion": "stretches Pb–F"}, {"frequency_cm-1": 261, "symmetry": "E (⊥ c)", "relative_intensity": 2, "raman_active": true, "kinetic_energy": "F 99%", "motion": "stretches Pb–F"}, {"frequency_cm-1": 306, "symmetry": "E (⊥ c)", "relative_intensity": 13, "raman_active": true, "kinetic_energy": "F 99%", "motion": "stretches Pb–F"}, {"frequency_cm-1": 320, "symmetry": "E (⊥ c)", "relative_intensity": 7, "raman_active": true, "kinetic_energy": "F 99%", "motion": "stretches Pb–F"}, {"frequency_cm-1": 331, "symmetry": "A1 (∥ c)", "relative_intensity": 0, "raman_active": true, "kinetic_energy": "F 88%", "motion": "stretches Pb–F"}, {"frequency_cm-1": 387, "symmetry": "A1 (∥ c)", "relative_intensity": 10, "raman_active": true, "kinetic_energy": "F 93%", "motion": "stretches Pb–F"}]}}, "ground_state": {"method": "r²SCAN+rVV10", "program": "dft", "energy_above_hull_meV_per_atom": 48, "magnetic_order": "none"}, "notes_on_the_results": {"notes": ["The mode at 32i cm⁻¹ would give the strongest line if its frequency were real. No line or strength counts as a value, since the structure is unstable.", "The Born charges, as means over directions and each element's atoms, are 3.57 for Pb, −1.52 for I and −1.85 for F. A line's dipole needn't follow from the mean Born charges, since their principal values run from −3.10 to −1.11 for F.", "An imaginary frequency means that in r²SCAN+rVV10 the crystal would distort along that vibration. Moving the atoms along the vibration at 32i cm⁻¹ would lower the space group to Cm, or further, depending on how its components are combined.", "The remaining notes are on the crystal's structure and ground state.", "The crystal's strongest bonds, judged by their lengths, formed layers before its relaxation, and now form a three-dimensional network."]}, "run_times": {"this_property": ["r²SCAN+rVV10 finite-difference Γ-point phonons with their ground state (15 atoms, 49 k-points): 86 s on 16 vCPUs (AMD EPYC).", "r²SCAN DFPT permittivity and Born charges with their ground state (15 atoms, 49 k-points, further k-points of its own for the field's response): 31 s on 16 vCPUs (AMD EPYC).", "Together these used 31 vCPU-minutes."]}}